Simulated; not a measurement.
{"formula": "NaLi3Ru2O6", "space_group": "C2/m", "property": "plasma frequency and Fermi velocity", "method": {"name": "r²SCAN", "program": "The DFT code and BoltzTraP2 26.3.1", "known_error": "In our tests on 28 metals, its plasma frequencies missed the measured ones by 13% in the median and were mostly too high, most of all in the magnets Fe and FeSn, at 1.7 and 2.6 times the measured."}, "notes": ["BoltzTraP2 interpolated the bands from 775 irreducible k-points. The sums over the Fermi surface are at 300 K, without spin–orbit coupling. The plasma frequency is Drude's, unscreened. All electrons are taken to have one mean free path λ, which isn't calculated. Correlations that make electrons heavier are left out.", "These are the figures of the magnetic order that is given, and can change much with that order.", "The remaining notes are on the crystal's structure and ground state.", "Without a U, r²SCAN can turn an insulating oxide or halide with moments into a metal.", "r²SCAN can give a metal moments that are too large, or that the real one lacks, and can choose the wrong order."], "caution": "Some of these results are doubtful; see the notes after them.", "structure": {"cell": {"a": 5.041, "b": 8.952, "c": 5.311, "beta": 109.18}, "sites": [["Na", "2a", 0, 0, 0], ["Li", "2d", 0, 0.5, 0.5], ["Li", "4g", 0, 0.3366, 0], ["Ru", "4h", 0, 0.1713, 0.5], ["O", "4i", 0.2366, 0, 0.7094], ["O", "8j", 0.2552, 0.1779, 0.2668]], "relaxed_in": "r²SCAN", "starting_structure": "a calculated one, made by putting other elements into a structure from the Materials Project or the Crystallography Open Database and relaxing it with the learned potential PET-OMat"}, "values": {"plasma_frequency_eV": 0.84, "rms_fermi_velocity_1e5_m_per_s": 1.91, "resistivity_times_mean_free_path_1e-16_ohm_m2": 140, "lowest_plasma_frequency_eV": 0.02, "highest_plasma_frequency_eV": 1.06, "resistivity_times_mean_free_path_along_best_axis_1e-16_ohm_m2": 80.6, "resistivity_times_mean_free_path_along_worst_axis_1e-16_ohm_m2": null}, "ground_state": {"method": "r²SCAN", "program": "dft", "energy_above_hull_meV_per_atom": 17, "magnetic_order": "antiferromagnetic", "kind_of_order_is_decided_in_this_method": false}, "notes_on_the_results": {"notes": ["The plasma frequency is 1.06 eV along b, 1.01 along a and 0.02 normal to the ab plane, with a root mean square of 0.84. On their own k-mesh, these sums have 0.070 states per eV and atom at the Fermi level.", "The resistivity times λ is 80.6 × 10⁻¹⁶ Ω m² along b, 110 along a and over 100000 normal to the ab plane, with a harmonic mean of 140. A product of over 999 isn't given as a value, since it is only rough, and the k-mesh's noise can make it far too low.", "A plasma frequency under 0.2 eV may be mostly the k-mesh's noise.", "In this method it has few carriers, whose number rests on a slight overlap of the bands, so these figures are only rough.", "The remaining notes are on the crystal's structure and ground state.", "The magnetic order is undecided, since the lowest states are too close to rank with confidence.", "The ground state leaves out spin–orbit coupling, which is strong on Ru, and can change or remove the moments, and with them the order and any gap."]}, "run_times": {"this_property": ["r²SCAN single point with band energies, 6 runs (24 atoms, 432 k-points, spin-polarised): from 58 s (bands at 109 k-points) to 2.3 min (bands at 320 k-points) on 16 vCPUs (Intel Xeon), summing to 7.9 min.", "BoltzTraP2, band interpolation and Boltzmann transport, 3 runs (24 atoms, 10 bands): from 3 s (109 irreducible k-points) to 6 s (775 irreducible k-points) on 4 vCPUs, summing to 12 s.", "Together these used 2.1 vCPU-hours."]}}